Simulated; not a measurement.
{"property": "hyperfine couplings of a paramagnetic defect, as ESR and ENDOR would see them", "host": "monoclinic HfO₂", "formula": "HfO2", "defect": "Ca on a site of Hf next to N on a site of O", "symbol": "Ca_Hf–N_O", "charge": 2, "spin_S": "1/2", "lies_on": "site 2 of O's 2 kinds (3 Hf at a mean 2.08 Å in the crystal)", "method": "Every coupling is calculated by DFT, and not measured, in the plane-wave PAW program VASP 6.6.1 (a patched build), with the tensors as in Szász, Hornos, Marsman and Gali (Phys. Rev. B 88, 075202). Each is under its method's name: the screened hybrid HSE06; DD-PBE0, an unscreened hybrid with a share of 1/ε∞ = 0.22 of exact exchange (with ε∞ from r²SCAN in our DFT code); the meta-GGA r²SCAN; or the GGA PBEsol. With less exact exchange a trapped carrier tends to spread further. The cell has 144 sites, on r²SCAN's lattice from our DFT code, with the Γ point alone, a cutoff of 400 eV and the PAW files Ca_sv_GW, Hf_sv, N and O. The starting structure and the spin came from an earlier search over sites, shapes and spins, in r²SCAN and HSE06 in our DFT code. HSE06 relaxed it at that spin, aiming at forces under 0.05 eV/Å. Each method was then made self-consistent at that one structure and spin, from HSE06's orbitals. The contact term includes VASP's perturbative term for the core's polarisation at N and O, which VASP finds with a GGA's potential in every method. It leaves out the frozen core's polarisation at Ca and Hf. No quadrupole coupling is given for Hf, as the field gradient there depends too much on the PAW file or on spin–orbit coupling. The calculation is scalar-relativistic, with no spin–orbit coupling, and so has no g shift and no orbital term. It has no vibrations either. Nuclear spins, moments and abundances are from EasySpin's table, after Stone (IAEA INDC(NDS)-0658 and 0650).", "lab_check": "For nuclei other than transition-metal guests' own, the method passed its check against 73 measured couplings of 45 centres: HSE06's median error in a coupling's size was 7%, with 65 within 30%. DD-PBE0's was 7%, r²SCAN's 10% and PBEsol's 19%. HSE06's median error in 16 measured quadrupole couplings' sizes was 8%, and 58 of 71 centres had the point group of their source's model. Signs weren't checked, and many of the measured values were read from abstracts or from others' tables. Another 8 measured centres have no finished calculation.", "known_error": "In tests in HSE06 on a few centres, the largest coupling of the atom with the most spin changed by up to 7% in a cell twice as large (5 centres, in SiC, AlN, Si₃N₄ and HfO₂), by up to 3% with a higher cutoff and finer grids (9 centres), and by under 1% when relaxed further (10). In the first two of those tests, weaker couplings changed by up to 11% and 6%. All of those were at the Γ point. For five more centres in smaller cells of InGaZnO₄, In₂O₃ and ZnO, three of them at a mean-value point, the higher cutoff and finer grids changed none by over 4%. In narrower gaps the spin reaches further, and the errors are larger: for Se⁺ in Si, in PBEsol, 512 sites on a mesh changed the nearest Si's coupling by about 20%, and a weaker one by over a factor of two. Each PAW file was tested on a few small radicals or free ions, against all-electron X2C in PySCF in the same functional, with the coupling's operator by our own code. Each isotope below has VASP's error in a for the worst test with s-like spin, and for the worst with pure p or d spin, whose a comes from polarisation alone, where there was such a test. Those errors are percentages of the all-electron HSE06 value, and a positive one lies on the side away from zero. With p or d spin, much of r²SCAN's and PBEsol's difference from HSE06 in a is this error in the core's treatment, so b and the atoms' spins compare the functionals more fairly. The field gradients weren't tested in that way. Quadrupole couplings of B, Zn, Ga, Ge and In may be somewhat off. Searching 61 defects again, with three times the random moves, found a lower state at 7 of their 183 stable charges (4%).", "definitions": "Couplings are for H = S·A·I, with the state's whole spin S, and include the sign of the isotope's magnetic moment. The isotropic part a is the contact term. The axial part b is half of the dipolar principal value of largest size, so an axial tensor has a + 2b along its axis and a − b across it. At g = 2, 28.0 MHz splits a line by 1 mT. Vzz is the electric field gradient's principal value of largest size, and η is |Vxx − Vyy|/|Vzz|. In the methods other than HSE06, b and Vzz are from the principal values whose axes lie nearest to HSE06's. An atom's spin is the net spin, in electrons, of all the space that is nearer to it than to any other atom, so a vacancy's is shared among its neighbours. The parts by angular momentum are those within its PAW sphere, which misses much of a diffuse orbital and can take in some of a neighbour's. Places are in Å from the defect's middle. They and the axes are in the Cartesian frame of the primitive cell below. A small v is a vacancy.", "structure_in_HSE06": {"in_words": "One Ca lies 0.32 Å from a 7-fold site of Hf, with 6 O at 2.11 to 2.32 Å and 1 N at 2.49 Å. One N lies between the sites, with 2 O at 1.35 to 1.36 Å, 2 Hf at 2.38 to 2.60 Å and 1 Ca at 2.49 Å. A 3-fold site of O is empty, 2.16 Å from the Ca and 2.99 Å from the N. Those two atoms are 2.49 Å apart.", "atoms_as_element_x_y_z_spin": ["Ca -1.05 -0.37 -0.43 0.00", "N 0.15 1.61 0.50 0.63", "O 0.47 1.27 -0.76 0.16", "O 0.15 0.51 1.30 0.12", "O -1.64 -1.79 -1.88 0.00", "O -2.03 -1.82 0.91 0.00", "O 2.93 -1.71 0.73 0.00", "O -1.95 0.95 -2.04 0.00", "Hf 2.19 -2.93 -0.89 0.00", "O -2.46 1.02 0.76 0.02", "Hf 1.83 -0.58 2.01 0.01", "Hf -1.35 2.10 2.29 0.00", "O 1.21 -1.90 -2.41 0.00", "O 0.96 3.99 -0.08 0.02", "Hf 2.23 2.53 -0.75 0.01", "O 0.43 3.13 2.60 0.00", "O 0.46 -1.98 2.45 0.00", "O 2.75 0.97 0.67 0.01", "O 0.33 -3.73 -0.96 0.00", "O -1.93 3.55 0.86 0.00"]}, "spin_on_all_atoms_by_element": {"HSE06": {"Ca": 0.0, "Hf": 0.03, "N": 0.63, "O": 0.34}, "DD-PBE0": {"Ca": 0.0, "Hf": 0.03, "N": 0.62, "O": 0.35}, "r²SCAN": {"Ca": 0.0, "Hf": 0.03, "N": 0.61, "O": 0.36}, "PBEsol": {"Ca": 0.0, "Hf": 0.04, "N": 0.55, "O": 0.4}}, "isotopes": {"¹⁴N": {"I": "1", "γ/2π_MHz/T": 3.078, "Q_barn": 0.02044, "natural_abundance_percent": 99.632, "tests_on_radicals": {"with s-like spin": {"all_electron_a_in_HSE06_MHz": 127, "VASP's_error_percent": {"HSE06": 2, "r²SCAN": 13, "PBEsol": 5}}, "with pure p spin": {"all_electron_a_in_HSE06_MHz": 26.2, "VASP's_error_percent": {"HSE06": 6, "r²SCAN": 67, "PBEsol": 22}}, "VASP's_error_in_b_in_HSE06_percent": 3}}, "⁴³Ca": {"I": "7/2", "γ/2π_MHz/T": -2.869, "Q_barn": -0.0408, "natural_abundance_percent": 0.135, "tests_on_radicals": {"with s-like spin": {"all_electron_a_in_HSE06_MHz": -299, "VASP's_error_percent": {"HSE06": 2, "r²SCAN": 3, "PBEsol": 3}}, "VASP's_error_in_b_in_HSE06_percent": -3}}, "¹⁷O": {"I": "5/2", "γ/2π_MHz/T": -5.774, "Q_barn": -0.0256, "natural_abundance_percent": 0.038, "tests_on_radicals": {"with s-like spin": {"all_electron_a_in_HSE06_MHz": -275, "VASP's_error_percent": {"HSE06": 3, "r²SCAN": 15, "PBEsol": 6}}, "with pure p spin": {"all_electron_a_in_HSE06_MHz": -58.8, "VASP's_error_percent": {"HSE06": 5, "r²SCAN": 69, "PBEsol": 19}}, "VASP's_error_in_b_in_HSE06_percent": 2}}, "¹⁷⁷Hf": {"I": "7/2", "γ/2π_MHz/T": 1.728, "Q_barn": 3.37, "natural_abundance_percent": 18.6, "tests_on_radicals": {"with pure d spin": "none", "with s-like spin": {"all_electron_a_in_HSE06_MHz": 511, "VASP's_error_percent": {"HSE06": 10, "r²SCAN": 10, "PBEsol": 12}}, "VASP's_error_in_b_in_HSE06_percent": -7}}}, "about_the_shells": "No symmetry was imposed on the runs. The approximate point group has those of the crystal's operations that keep the nearby atoms within 0.07 Å (0.2 Å in a flexible network, if its bonds match), and the main spins and their couplings within 15%, in HSE06 or on a mesh if one was run. Spins and tensors are averaged over it, since the supercell and its k-point often have less symmetry than the defect. Where they split like nuclei by more than that, the group found is too low. A shell is the nuclei of one element that lie about as far from the defect's middle and whose principal values match within about 5% of the largest, by symmetry or by chance. Its values are their mean, and its place, neighbours and axis are those of one of them. Only the defect's own atoms, those with the most spin and the most strongly coupled are given, and none that lies nearly as close to the defect's image in the next cell. The values are for one frozen structure, whose spin can be gathered on fewer atoms than ESR finds. A real centre that hops or tunnels between like distortions shows their average, and one on another of the host's sites may differ.", "approximate_point_group": "C1", "shells": [{"nucleus": "¹⁴N", "count": 1, "role": "the defect's own and the one with the most spin in HSE06", "place_Å": "0.15 1.61 0.50", "neighbours": "2 O at 1.35 to 1.36 Å, 2 Hf at 2.38 to 2.60 Å and 1 Ca at 2.49 Å", "spin_on_each_atom": {"HSE06": 0.627, "DD-PBE0": 0.62, "r²SCAN": 0.607, "PBEsol": 0.552}, "spin_in_its_sphere_in_HSE06": {"s": 0.022, "p": 0.455}, "isotropic_a_MHz": {"HSE06": 40.4, "DD-PBE0": 38.3, "r²SCAN": 56.0, "PBEsol": 25.0}, "core's_part_of_a_in_HSE06_MHz": -37.9, "axial_b_MHz": {"HSE06": 38.8, "DD-PBE0": 38.4, "r²SCAN": 38.6, "PBEsol": 33.4}, "principal_values_in_HSE06_MHz": [118, 2.64, 0.59], "axis_of_b_in_HSE06": "0.95 0.24 0.21", "quadrupole_coupling_eQVzz/h_MHz": {"HSE06": 4.98, "DD-PBE0": 4.97, "r²SCAN": 4.99, "PBEsol": 4.83}, "η_in_HSE06": 0.29}, {"nucleus": "⁴³Ca", "count": 1, "role": "the defect's own", "place_Å": "-1.05 -0.37 -0.43", "from_the_nearest_atom_with_the_most_spin_Å": 2.49, "neighbours": "6 O at 2.11 to 2.32 Å and 1 N at 2.49 Å", "spin_on_each_atom": {"HSE06": 0.001, "DD-PBE0": 0.001, "r²SCAN": 0.001, "PBEsol": 0.003}, "spin_in_its_sphere_in_HSE06": {"s": 0.001, "d": -0.002}, "isotropic_a_MHz": {"HSE06": -1.31, "DD-PBE0": -1.43, "r²SCAN": -1.4, "PBEsol": -2.36}, "axial_b_MHz": {"HSE06": -0.32, "DD-PBE0": -0.33, "r²SCAN": -0.3, "PBEsol": -0.41}, "principal_values_in_HSE06_MHz": [-1.94, -1.13, -0.85], "axis_of_b_in_HSE06": "0.87 0.40 0.29", "quadrupole_coupling_eQVzz/h_MHz": {"HSE06": -6.5, "DD-PBE0": -6.49, "r²SCAN": -6.57, "PBEsol": -6.21}, "η_in_HSE06": 0.35}, {"nucleus": "¹⁷O", "count": 1, "place_Å": "0.47 1.27 -0.76", "from_the_nearest_atom_with_the_most_spin_Å": 1.35, "neighbours": "1 N at 1.35 Å, 2 Hf at 2.17 to 2.55 Å and 1 Ca at 2.26 Å", "spin_on_each_atom": {"HSE06": 0.155, "DD-PBE0": 0.157, "r²SCAN": 0.156, "PBEsol": 0.164}, "spin_in_its_sphere_in_HSE06": {"s": 0.003, "p": 0.118}, "isotropic_a_MHz": {"HSE06": -16.0, "DD-PBE0": -14.8, "r²SCAN": -24.6, "PBEsol": -6.41}, "core's_part_of_a_in_HSE06_MHz": 22.0, "axial_b_MHz": {"HSE06": -29.0, "DD-PBE0": -29.1, "r²SCAN": -28.6, "PBEsol": -28.3}, "principal_values_in_HSE06_MHz": [-74.1, 14.2, 11.8], "axis_of_b_in_HSE06": "0.92 0.22 0.33", "quadrupole_coupling_eQVzz/h_MHz": {"HSE06": -12.2, "DD-PBE0": -12.1, "r²SCAN": -12.1, "PBEsol": -11.2}, "η_in_HSE06": 0.44}, {"nucleus": "¹⁷O", "count": 1, "place_Å": "0.15 0.51 1.30", "from_the_nearest_atom_with_the_most_spin_Å": 1.36, "neighbours": "1 N at 1.36 Å, 2 Hf at 2.12 to 2.40 Å and 1 Ca at 2.29 Å", "spin_on_each_atom": {"HSE06": 0.12, "DD-PBE0": 0.121, "r²SCAN": 0.122, "PBEsol": 0.13}, "spin_in_its_sphere_in_HSE06": {"s": 0.002, "p": 0.089}, "isotropic_a_MHz": {"HSE06": -13.7, "DD-PBE0": -12.8, "r²SCAN": -21.0, "PBEsol": -5.7}, "core's_part_of_a_in_HSE06_MHz": 16.6, "axial_b_MHz": {"HSE06": -22.7, "DD-PBE0": -22.8, "r²SCAN": -22.5, "PBEsol": -22.5}, "principal_values_in_HSE06_MHz": [-59.2, 10.4, 7.6], "axis_of_b_in_HSE06": "0.93 0.25 0.25", "quadrupole_coupling_eQVzz/h_MHz": {"HSE06": -11.1, "DD-PBE0": -11.1, "r²SCAN": -11.0, "PBEsol": -10.2}, "η_in_HSE06": 0.18}, {"nucleus": "¹⁷⁷Hf", "count": 1, "place_Å": "1.83 -0.58 2.01", "from_the_nearest_atom_with_the_most_spin_Å": 3.14, "neighbours": "6 O at 2.01 to 2.24 Å", "spin_on_each_atom": {"HSE06": 0.009, "DD-PBE0": 0.009, "r²SCAN": 0.01, "PBEsol": 0.012}, "spin_in_its_sphere_in_HSE06": {"s": 0.001, "p": 0.001, "d": 0.008}, "isotropic_a_MHz": {"HSE06": 21.2, "DD-PBE0": 21.4, "r²SCAN": 21.1, "PBEsol": 20.9}, "axial_b_MHz": {"HSE06": 2.51, "DD-PBE0": 2.56, "r²SCAN": 2.48, "PBEsol": 2.88}, "principal_values_in_HSE06_MHz": [26.2, 18.9, 18.5], "axis_of_b_in_HSE06": "0.70 -0.65 0.28"}, {"nucleus": "¹⁷O", "count": 1, "place_Å": "0.96 3.99 -0.08", "from_the_nearest_atom_with_the_most_spin_Å": 2.59, "neighbours": "3 Hf at 2.05 to 2.12 Å", "spin_on_each_atom": {"HSE06": 0.02, "DD-PBE0": 0.021, "r²SCAN": 0.023, "PBEsol": 0.028}, "spin_in_its_sphere_in_HSE06": {"s": 0.001, "p": 0.017}, "isotropic_a_MHz": {"HSE06": -4.54, "DD-PBE0": -4.43, "r²SCAN": -5.55, "PBEsol": -3.85}, "core's_part_of_a_in_HSE06_MHz": 2.87, "axial_b_MHz": {"HSE06": -3.75, "DD-PBE0": -3.82, "r²SCAN": -4.23, "PBEsol": -4.66}, "principal_values_in_HSE06_MHz": [-12.0, -0.86, -0.72], "axis_of_b_in_HSE06": "0.14 0.88 -0.45", "quadrupole_coupling_eQVzz/h_MHz": {"HSE06": -1.01, "DD-PBE0": -0.98, "r²SCAN": -0.86, "PBEsol": -0.78}, "η_in_HSE06": 0.43}, {"nucleus": "¹⁷O", "count": 1, "place_Å": "-2.46 1.02 0.76", "from_the_nearest_atom_with_the_most_spin_Å": 2.68, "neighbours": "3 Hf at 2.13 to 2.20 Å and 1 Ca at 2.32 Å", "spin_on_each_atom": {"HSE06": 0.018, "DD-PBE0": 0.018, "r²SCAN": 0.021, "PBEsol": 0.023}, "spin_in_its_sphere_in_HSE06": {"p": 0.014}, "isotropic_a_MHz": {"HSE06": -3.04, "DD-PBE0": -2.92, "r²SCAN": -4.29, "PBEsol": -2.16}, "core's_part_of_a_in_HSE06_MHz": 2.4, "axial_b_MHz": {"HSE06": -3.2, "DD-PBE0": -3.24, "r²SCAN": -3.59, "PBEsol": -3.69}, "principal_values_in_HSE06_MHz": [-9.45, 0.2, 0.14], "axis_of_b_in_HSE06": "0.80 0.41 -0.45", "quadrupole_coupling_eQVzz/h_MHz": {"HSE06": 1.29, "DD-PBE0": 1.26, "r²SCAN": 1.16, "PBEsol": 1.07}, "η_in_HSE06": 0.34}, {"nucleus": "¹⁷⁷Hf", "count": 1, "place_Å": "2.23 2.53 -0.75", "from_the_nearest_atom_with_the_most_spin_Å": 2.6, "neighbours": "7 O at 2.05 to 2.22 Å and 1 N at 2.60 Å", "spin_on_each_atom": {"HSE06": 0.012, "DD-PBE0": 0.012, "r²SCAN": 0.013, "PBEsol": 0.019}, "spin_in_its_sphere_in_HSE06": {"d": 0.009}, "isotropic_a_MHz": {"HSE06": -3.29, "DD-PBE0": -2.6, "r²SCAN": -2.22, "PBEsol": 3.13}, "axial_b_MHz": {"HSE06": 1.97, "DD-PBE0": 1.98, "r²SCAN": 1.88, "PBEsol": 2.05}, "principal_values_in_HSE06_MHz": [-6.06, -4.46, 0.66], "axis_of_b_in_HSE06": "0.36 0.52 0.77"}], "agreement_between_methods": {"about": "Each is against HSE06. The overlap is 1 − Σ|s − s′|/Σ(|s| + |s′|) over all atoms, and is 1 where their spins are the same. The counts and the mean are over the shells above that have a principal value of 5 MHz or more in HSE06, and the mean is of the changes' sizes, in the principal value whose axis lies nearest to that of HSE06's largest. DD-PBE0 has nearly HSE06's share of exact exchange in this host, so their agreement is little test.", "DD-PBE0": {"overlap_of_the_atoms'_spins": 0.99, "shells_with_the_same_sign_of_a": "7 of 7", "same_strongest_shell": true, "mean_change_in_the_largest_principal_value_percent": 3}, "r²SCAN": {"overlap_of_the_atoms'_spins": 0.98, "shells_with_the_same_sign_of_a": "7 of 7", "same_strongest_shell": true, "mean_change_in_the_largest_principal_value_percent": 13}, "PBEsol": {"overlap_of_the_atoms'_spins": 0.92, "shells_with_the_same_sign_of_a": "6 of 7", "same_strongest_shell": true, "mean_change_in_the_largest_principal_value_percent": 26}}, "host_crystal": {"space_group": "P2_1/c", "primitive_cell_Å": ["5.1136 0.0000 -0.0068", "0.0000 5.1816 0.0000", "-0.8647 0.0000 5.2237"], "supercell_matrix": [[-1, 2, -1], [1, 2, 1], [2, -1, -1]], "nearest_image_Å": 12.4}, "run_times": ["a rough start in PBEsol or PBEsol+U, an HSE06 relaxation, and the couplings in HSE06 and then in the three other methods, in VASP (144 atoms): 10,960 s on 16 vCPUs (AMD EPYC)."]}